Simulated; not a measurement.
{"formula": "Ta", "space_group": "P4_2/mnm", "property": "barrier to an atom's migration", "of": {"atom": "Ta", "mechanism": "vacancy", "path": "the easiest"}, "method": {"name": "r²SCAN in a supercell, on paths from nudged elastic bands in the learned potential PET-MAD", "program": "The DFT code, with UPET 0.3.1 and ASE 3.30 for the paths", "known_error": "For vacancies in eight pure metals in our tests, plain r²SCAN missed measured barriers by 0.12 eV on average."}, "notes": ["The barrier is the least energy, above the lowest form of one isolated vacancy, at which the hops that were found join into an endless path. The energy to make the vacancy, its binding to other defects, and zero-point motion are left out.", "The supercell has 60 atoms and repeats every 10.6 Å, with the crystal's lattice held. The vacancy is neutral, since the crystal is a metal.", "The potential's own values come from structures that the learned potential PET-MAD relaxed and DFT didn't. The potential was trained on r²SCAN.", "An element's sites are numbered in the order in which the structure lists them.", "Fixed settings of the search for hops, unless a run says otherwise: BFGS relaxes the defect's forms to 0.015 eV/Å or for 150 steps, whichever comes first. A band starts with 5 to 9 images between its ends, and has springs of 1 eV/Å² and the improved tangent. FIRE moves it to 0.3 eV/Å or for 25 steps, and then, with its top image climbing and looser limits for the others, to 0.04 eV/Å or for 80 steps. A band that passes a resting place is split there. A top image that hasn't settled is then moved on its own, by BFGS. A hop is given up if its ends relax to other places, if over 0.12 eV/Å is left on its top image, or if an atom jumps over 2.2 Å between images. In a larger cell BFGS relaxes each form and saddle to 0.01 eV/Å or for 110 steps, with a saddle kept from moving along its band. Any band still running 120 minutes into the search is stopped, and so is any relaxation at 180 minutes.", "Fixed settings of DFT's correction of a hop: it takes up to 10 quasi-Newton steps, which start from the potential's force constants and move no atom over 0.2 Å. They end once the next is predicted to change the energy by under 0.02 eV, or 0.06 after the last that is allowed, and that change is added. A saddle whose first forces reach 0.15 eV/Å (rms) is also tested by a step off it, if any step is left.", "The values leave out spin–orbit coupling."], "caution": "Some of these results are doubtful; see the notes after them.", "structure": {"cell": {"a": 10.214, "c": 5.302}, "sites": [["Ta", "2a", 0, 0, 0], ["Ta", "4f", 0.3948, 0.3948, 0], ["Ta", "8i", 0.0675, 0.7392, 0], ["Ta", "8i", 0.1282, 0.4655, 0], ["Ta", "8j", 0.1811, 0.1811, 0.2508]], "relaxed_in": "r²SCAN", "starting_structure": "a calculated one from the Materials Project"}, "values": {"barrier_eV": 0.84, "path_crosses_the_crystal": "along c", "hops_calculated_in_DFT": [{"between": "Ta3 and Ta4", "length_Å": 2.9, "saddle_above_the_lowest_form_eV": 0.84}], "energy_above_the_lowest_form_eV": {"Ta3": 0.0, "Ta1": 0.29, "Ta4": 0.43}, "neighbours_of_the_moving_atom": {"at_the_limiting_saddle": "5 Ta at 2.69 to 2.92 Å", "nearest_other_atom_there": "Ta at 3.26 Å", "nearest_Ta_there_had_they_not_moved": "2.59 to 2.73 Å", "nearest_Ta_when_it_is_on_its_lattice_site": "6 at 2.71 to 2.90 Å"}, "by_the_learned_potential_alone": {"barrier_without_size_correction_eV": 0.92, "energies_along_the_limiting_hop_without_size_correction_eV": [0.07, 0.34, 0.81, 0.92, 0.89, 0.68, 0.45], "limiting_hop_bows_by_Å": 0.0}}, "ground_state": {"method": "r²SCAN", "program": "dft", "energy_above_hull_meV_per_atom": 0, "magnetic_order": "none"}, "notes_on_the_results": {"notes": ["As the potential relaxes it in this supercell, without DFT, the vacancy is lowest at Ta1. It is 0.07 eV higher at Ta3, 0.46 eV higher at Ta4, 0.63 eV higher at Ta5 and 1.40 eV higher at Ta2.", "The barrier isn't corrected for the strain between the defect and its periodic copies, which is often worth 0.1 eV. The potential's correction, from a cell of 240 atoms (17.9 Å), wasn't applied, since the potential is too far from r²SCAN here.", "On the potential's vacancy and saddle, r²SCAN found forces of 0.18 eV/Å (rms). Relaxing them in r²SCAN moved atoms by up to 0.08 Å. That took 1 step for the vacancy and 2 steps for the saddle.", "Joining hops into one network in all three directions takes 1.32 eV, by a calculation that rests partly on structures which only the potential relaxed.", "In the supercell the potential has 0.92 eV for the saddle that limits its own easiest path, and on the same structures, with no atom moved, a second potential, PET-OMat, has 0.86 eV.", "The search follows a limited number of forms and hops, and can miss a lower path. Of 20 candidate hops, 9 were followed to a saddle."]}, "run_times": {"this_property": ["The learned potential PET-MAD, relaxations and nudged elastic bands for a vacancy's hops (59 atoms, at least 9 paths, minima and saddles relaxed again with 239 atoms): 3.2 min on 16 vCPUs (Intel Xeon).", "The learned potential PET-MAD, finite-difference Hessian to precondition DFT's steps, 4 runs (59 atoms): 47 to 55 s each on 4 vCPUs (AMD EPYC), summing to 3.4 min.", "r²SCAN single point, 10 runs (59 atoms, 45 k-points): 34 s to 3.8 min each on 16 vCPUs, summing to 18 min.", "Together these used 5.9 vCPU-hours."]}}